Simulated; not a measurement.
{"formula": "Ca2InGa2", "space_group": "Cmmm", "property": "optical response and colour of a metal", "method": {"name": "r²SCAN", "program": "dft", "known_error": "In our tests on 21 metals, its reflectance near 633 nm missed the measured one by 4 percentage points in the median, but by 19 to 28 in copper, TiN and AuAl₂, and in an earlier test by 38 in VN."}, "notes": ["The spectrum is that of independent particles, without local fields or spin–orbit coupling. The free electrons' damping isn't calculated, but taken as 0.1 eV. The transitions between bands are smeared by 0.1 eV, and their lifetimes, which would smooth peaks and dips, are left out.", "A reflectance is a flat surface's at normal incidence, and the colour is that of its mirror reflection in daylight. They and ε are means over polarisations. The film is free-standing and has that mean ε, and the sunlight is AM1.5G. The sphere is far smaller than the wavelength, and a value for a range is a mean over photon energy. The dip is the lowest clear local minimum from 390 to 750 nm, and its place is only rough.", "The lowest plasmon is taken as the first energy at which ε₁ rises through zero with an ε₂ under 2, or under 5 if that zero is sharp. The strongest peak of energy loss can lie far higher. Over 8 eV ε₁ often grazes zero, so the plasmon can be many eV wide, and another zero could have counted. Its energy hasn't been tested against measurement."], "structure": {"cell": {"a": 4.304, "b": 14.963, "c": 3.785}, "sites": [["Ca", "4i", 0, 0.1224, 0], ["In", "2c", 0.5, 0, 0.5], ["Ga", "4j", 0, 0.2943, 0.5]], "relaxed_in": "r²SCAN", "starting_structure": "a calculated one from the Alexandria database"}, "values": {"unscreened_plasma_energy_of_free_electrons_eV": 5.77, "least_unscreened_plasma_energy_over_polarisations_eV": 5.08, "polarisation_of_plasmon_and_onset": "along c", "lowest_plasmon_eV": 12.12, "interband_onset_eV": null, "reflectance_percent": {"450 nm": 51, "550 nm": 64, "633 nm": 62, "650 nm": 62}, "permittivity_at_633_nm": {"ε1": -5.7, "ε2": 20}, "dip_in_reflectance": {"wavelength_nm": 430, "reflectance_percent": 49}, "interband_ε2": {"0.5 eV": 36, "0.75 eV": 16, "1 eV": 15, "1.25 eV": 18, "1.5 eV": 17, "2 eV": 19, "3 eV": 12, "5 eV": 4.6}, "plasmonic_quality_−ε1/ε2_at_633_nm": 0.29, "colour_CIELAB": {"L*": 83, "a*": -2, "b*": 10, "C*": 10}, "sunlight_absorbed_by_an_opaque_piece_percent": 35, "daylight_through_a_10_nm_film_percent": 28, "width_of_hyperbolic_range_eV": 0.0, "absorption_of_a_small_sphere_in_water_um2_per_um3": {"400 to 700 nm": 22, "700 to 1350 nm": 5.7}, "mean_interband_ε2_from_800_to_2500_nm": 19}, "ground_state": {"method": "r²SCAN", "program": "dft", "energy_above_hull_meV_per_atom": 70, "magnetic_order": "none"}, "notes_on_the_results": {"notes": ["The free electrons' plasma energy is 5.77 eV (5.1 along a, 5.3 along b and 6.8 along c). The plasmon is given for light polarised along c, where the crystal conducts best. With the transitions between bands, the lowest plasmon lies at 12.12 eV, where that polarisation's ε₁ rises through zero and ε₂, with the free electrons' part, is 0.26.", "Up to 8 eV, the mean ε₂ of the transitions between bands has a local peak of 19 at 1.9 eV. For light polarised along c, the ε₂ of the transitions between bands is already over 1 at 0.3 eV, the lowest energy that is looked at, so no onset is given. A clear window, in which it stays under 1 just above the plasmon, is looked for only where the plasmon lies under 5 eV.", "At 633 nm, by axis, ε is −3.2 + 21i along a, −4.0 + 28i along b and −9.9 + 9.7i along c. Depending on the polarisation, it reflects 58% along a, 62% along b and 68% along c, a contrast of 11 points by the unrounded values.", "The absorption of a small sphere of it in water has no strong, clear peak between 0.5 and 5 eV, but rises to 106 μm² per μm³ by 5 eV. The sphere's plasmon needs ε₁ near −3.5 and a small ε₂.", "From 1.21 eV to 1.77 eV, ε₁ is negative for one polarisation and positive for another, and that is the widest of several such stretches. But to count as hyperbolic it has to be larger in size than ε₂ in both, and no such range is 0.05 eV wide. Within that stretch it comes nearest at 1.56 eV, where ε is 6.3 + 20i along a, −6.0 + 24i along b and −16 + 11i along c."]}, "run_times": {"this_property": ["r²SCAN single point with independent-particle optics (5 atoms, 448 k-points, 112-point k-mesh for the optics, 76 bands, k·p interpolation between the k-points): 44 s on 4 vCPUs (Intel Xeon)."]}}